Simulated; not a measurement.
{"material": "amorphous Ba₀.₈Ta₀.₂O₁.₃ on GaN", "family": "amorphous insulators on GaN and silicon carbide", "design": {"channel": "GaN", "host": "Ba", "guest": "Ta", "share": 0.2, "nitrogen": 0}, "what": "one periodic stack of amorphous Ba₀.₈Ta₀.₂O₁.₃ and GaN(0001), with two interfaces", "formula": "Ba32Ga120Ta8H18N120O61", "method": "Quenched from the melt with the learned potential PET-MAD, and partly relaxed in r²SCAN with the channel's inner planes held. The barriers use this stack's line-up, HSE06 edges for the channel, and dielectric-dependent PBE0 edges for the vibrating glass. The channel is two mirrored halves, whose backs are capped with hydrogen and face each other across a gap.", "check_against_measurements": {"summary": "Barriers for holes were compared with 18 photoemission values from three groups, mostly of simple oxides on GaN. A change of insulator within one group's values was 0.63 eV off, against 1.03 eV for predicting no change, but among the metal oxides alone it was hardly better than predicting no change. Barriers for electrons failed the same check (1.6 eV off, no better than no change), and oxynitrides, the interface's own dipole and the other properties are unchecked.", "properties": {"barrier for holes": {"bar": "missed, with an error in a change of 0.63 eV, where 0.5 was allowed and predicting no change gives 1.03", "least_change_taken_as_resolved": "0.65 eV"}}, "failed": {"barrier for electrons": "an error in a change of 1.63 eV, against a bar of 0.50 and 1.60 for predicting no change"}}, "known_limit": "Against 12 measured cases on GaN and SiC, ten of this method's conduction edges were within about 0.8 eV, as often high as low. MgO's was about 3 eV too low, and that of an oxide of Al and Ti 1.5 eV too high. So a change in the barrier for electrons between insulators was no better than predicting none.", "caveats": ["By our own rule, a cell is partly crystallised if its cations' strongest Bragg peak is over half a perfect crystal's. Glassy ones have 0.15 to 0.4 of it, and some lie between.", "The hybrid's gaps of these glasses can miss those of real films by about 2 eV either way. Silica's is 9.9 eV against a measured 8.9 (Afanas'ev and Stesmans, 2000), and MgO's barriers on GaN are 2.3 eV for holes and 0.1 for electrons, against a measured 1.2 and 2.8 (Supardan and colleagues, 2019)."], "quench_ps": 13.8, "partly_crystallised": false, "strongest_bragg_peak_of_the_cations": 0.288, "barriers_ev": {"electrons": 1.743, "holes": -0.147}, "r2scan_gap_at_one_k_point_ev": 1.585, "largest_force_left_ev_angstrom": 0.043, "structure_from_learned_potential": {"lattice_angstrom": [[9.567, 5.524, 0.0], [-9.567, 5.524, 0.0], [0.0, 0.0, 50.414]], "sites_fractional": [["Ga", 0.9926, 0.4984, 0.5601], ["Ga", 0.1662, 0.8362, 0.547], ["Ga", 0.9982, 0.0072, 0.5582], ["Ga", 0.1664, 0.3323, 0.5577], ["Ga", 0.3317, 0.6743, 0.5583], ["Ga", 0.3231, 0.163, 0.5578], ["Ga", 0.4973, 0.5009, 0.5504], ["Ga", 0.6584, 0.8323, 0.558], ["Ga", 0.5013, 0.9996, 0.558], ["Ga", 0.664, 0.3347, 0.5597], ["Ga", 0.8352, 0.6709, 0.5592], ["Ga", 0.8321, 0.165, 0.5472], ["N", 0.1599, 0.6636, 0.5439], ["N", 0.3368, 0.0036, 0.5435], ["N", 0.1633, 0.168, 0.5429], ["N", 0.3307, 0.5052, 0.5445], ["N", 0.4962, 0.834, 0.5431], ["N", 0.4942, 0.3304, 0.5449], ["N", 0.6668, 0.6684, 0.5445], ["N", 0.8269, 0.9943, 0.543], ["N", 0.665, 0.1692, 0.5438], ["N", 0.8293, 0.5012, 0.5451], ["N", 0.999, 0.84, 0.5439], ["N", 0.0005, 0.3357, 0.5443], ["Ga", 0.1659, 0.6633, 0.5046], ["Ga", 0.3367, 0.0031, 0.5043], ["Ga", 0.1662, 0.1666, 0.5051], ["Ga", 0.3317, 0.5009, 0.5049], ["Ga", 0.4997, 0.8334, 0.5053], ["Ga", 0.4996, 0.3314, 0.5052], ["Ga", 0.6685, 0.6685, 0.505], ["Ga", 0.8326, 0.9966, 0.5042], ["Ga", 0.6638, 0.1671, 0.5045], ["Ga", 0.833, 0.5001, 0.5064], ["Ga", 0.9969, 0.834, 0.5045], ["Ga", 0.0029, 0.3366, 0.5047], ["N", 0.0, 0.5, 0.4923], ["N", 0.1667, 0.8333, 0.4923], ["N", 0.0, 0.0, 0.4923], ["N", 0.1667, 0.3333, 0.4923], ["N", 0.3333, 0.6667, 0.4923], ["N", 0.3333, 0.1667, 0.4923], ["N", 0.5, 0.5, 0.4923], ["N", 0.6667, 0.8333, 0.4923], ["N", 0.5, 0.0, 0.4923], ["N", 0.6667, 0.3333, 0.4923], ["N", 0.8333, 0.6667, 0.4923], ["N", 0.8333, 0.1667, 0.4923], ["Ga", 0.0, 0.5, 0.4535], ["Ga", 0.1667, 0.8333, 0.4535], ["Ga", 0.0, 0.0, 0.4535], ["Ga", 0.1667, 0.3333, 0.4535], ["Ga", 0.3333, 0.6667, 0.4535], ["Ga", 0.3333, 0.1667, 0.4535], ["Ga", 0.5, 0.5, 0.4535], ["Ga", 0.6667, 0.8333, 0.4535], ["Ga", 0.5, 0.0, 0.4535], ["Ga", 0.6667, 0.3333, 0.4535], ["Ga", 0.8333, 0.6667, 0.4535], ["Ga", 0.8333, 0.1667, 0.4535], ["N", 0.1667, 0.6667, 0.4408], ["N", 0.3333, 1.0, 0.4408], ["N", 0.1667, 0.1667, 0.4408], ["N", 0.3333, 0.5, 0.4408], ["N", 0.5, 0.8333, 0.4408], ["N", 0.5, 0.3333, 0.4408], ["N", 0.6667, 0.6667, 0.4408], ["N", 0.8333, 1.0, 0.4408], ["N", 0.6667, 0.1667, 0.4408], ["N", 0.8333, 0.5, 0.4408], ["N", 0.0, 0.8333, 0.4408], ["N", 1.0, 0.3333, 0.4408], ["Ga", 0.1667, 0.6667, 0.402], ["Ga", 0.3333, 1.0, 0.402], ["Ga", 0.1667, 0.1667, 0.402], ["Ga", 0.3333, 0.5, 0.402], ["Ga", 0.5, 0.8333, 0.402], ["Ga", 0.5, 0.3333, 0.402], ["Ga", 0.6667, 0.6667, 0.402], ["Ga", 0.8333, 1.0, 0.402], ["Ga", 0.6667, 0.1667, 0.402], ["Ga", 0.8333, 0.5, 0.402], ["Ga", 0.0, 0.8333, 0.402], ["Ga", 1.0, 0.3333, 0.402], ["N", 0.0, 0.5, 0.3893], ["N", 0.1667, 0.8333, 0.3893], ["N", 0.0, 0.0, 0.3893], ["N", 0.1667, 0.3333, 0.3893], ["N", 0.3333, 0.6667, 0.3893], ["N", 0.3333, 0.1667, 0.3893], ["N", 0.5, 0.5, 0.3893], ["N", 0.6667, 0.8333, 0.3893], ["N", 0.5, 0.0, 0.3893], ["N", 0.6667, 0.3333, 0.3893], ["N", 0.8333, 0.6667, 0.3893], ["N", 0.8333, 0.1667, 0.3893], ["Ga", 0.0, 0.5, 0.3505], ["Ga", 0.1667, 0.8333, 0.3505], ["Ga", 0.0, 0.0, 0.3505], ["Ga", 0.1667, 0.3333, 0.3505], ["Ga", 0.3333, 0.6667, 0.3505], ["Ga", 0.3333, 0.1667, 0.3505], ["Ga", 0.5, 0.5, 0.3505], ["Ga", 0.6667, 0.8333, 0.3505], ["Ga", 0.5, 0.0, 0.3505], ["Ga", 0.6667, 0.3333, 0.3505], ["Ga", 0.8333, 0.6667, 0.3505], ["Ga", 0.8333, 0.1667, 0.3505], ["N", 0.1667, 0.6667, 0.3378], ["N", 0.3333, 1.0, 0.3378], ["N", 0.1667, 0.1667, 0.3378], ["N", 0.3333, 0.5, 0.3378], ["N", 0.5, 0.8333, 0.3378], ["N", 0.5, 0.3333, 0.3378], ["N", 0.6667, 0.6667, 0.3378], ["N", 0.8333, 1.0, 0.3378], ["N", 0.6667, 0.1667, 0.3378], ["N", 0.8333, 0.5, 0.3378], ["N", 0.0, 0.8333, 0.3378], ["N", 1.0, 0.3333, 0.3378], ["H", 0.3333, 1.0, 0.3175], ["H", 0.1667, 0.1667, 0.3175], ["H", 0.3333, 0.5, 0.3175], ["H", 0.5, 0.8333, 0.3175], ["H", 0.6667, 0.6667, 0.3175], ["H", 0.6667, 0.1667, 0.3175], ["H", 0.8333, 0.5, 0.3175], ["H", 0.0, 0.8333, 0.3175], ["H", 1.0, 0.3333, 0.3175], ["Ga", 0.9995, 0.508, 0.9983], ["Ga", 0.1628, 0.8302, 0.9979], ["Ga", 0.0022, 0.0028, 0.0004], ["Ga", 0.1641, 0.336, 0.0002], ["Ga", 0.3408, 0.6755, 0.9968], ["Ga", 0.3328, 0.1646, 0.0014], ["Ga", 0.4961, 0.4956, 0.001], ["Ga", 0.6759, 0.8392, 0.0005], ["Ga", 0.5028, 0.9996, 0.0094], ["Ga", 0.6633, 0.3262, 0.9973], ["Ga", 0.8236, 0.6584, 0.0014], ["Ga", 0.8351, 0.1633, 0.9983], ["N", 0.1713, 0.6703, 0.0116], ["N", 0.3309, 0.996, 0.0121], ["N", 0.1695, 0.1707, 0.0134], ["N", 0.3325, 0.5044, 0.0119], ["N", 0.5059, 0.8338, 0.0137], ["N", 0.5005, 0.3306, 0.0127], ["N", 0.6605, 0.664, 0.013], ["N", 0.8388, 0.0047, 0.0141], ["N", 0.6714, 0.166, 0.0134], ["N", 0.8274, 0.4933, 0.0127], ["N", 0.9967, 0.8301, 0.0119], ["N", 0.9973, 0.3368, 0.0109], ["Ga", 0.1675, 0.667, 0.0505], ["Ga", 0.3301, 0.999, 0.0523], ["Ga", 0.1665, 0.1675, 0.0517], ["Ga", 0.333, 0.5009, 0.0509], ["Ga", 0.5004, 0.83, 0.0524], ["Ga", 0.5012, 0.3334, 0.0514], ["Ga", 0.666, 0.6663, 0.0517], ["Ga", 0.8342, 0.0013, 0.0518], ["Ga", 0.6708, 0.1699, 0.0523], ["Ga", 0.8328, 0.4986, 0.0511], ["Ga", 0.9995, 0.833, 0.051], ["Ga", 0.9994, 0.3341, 0.0506], ["N", 0.0, 0.5, 0.0642], ["N", 0.1667, 0.8333, 0.0642], ["N", 0.0, 0.0, 0.0642], ["N", 0.1667, 0.3333, 0.0642], ["N", 0.3333, 0.6667, 0.0642], ["N", 0.3333, 0.1667, 0.0642], ["N", 0.5, 0.5, 0.0642], ["N", 0.6667, 0.8333, 0.0642], ["N", 0.5, 0.0, 0.0642], ["N", 0.6667, 0.3333, 0.0642], ["N", 0.8333, 0.6667, 0.0642], ["N", 0.8333, 0.1667, 0.0642], ["Ga", 0.0, 0.5, 0.103], ["Ga", 0.1667, 0.8333, 0.103], ["Ga", 0.0, 0.0, 0.103], ["Ga", 0.1667, 0.3333, 0.103], ["Ga", 0.3333, 0.6667, 0.103], ["Ga", 0.3333, 0.1667, 0.103], ["Ga", 0.5, 0.5, 0.103], ["Ga", 0.6667, 0.8333, 0.103], ["Ga", 0.5, 0.0, 0.103], ["Ga", 0.6667, 0.3333, 0.103], ["Ga", 0.8333, 0.6667, 0.103], ["Ga", 0.8333, 0.1667, 0.103], ["N", 0.1667, 0.6667, 0.1157], ["N", 0.3333, 1.0, 0.1157], ["N", 0.1667, 0.1667, 0.1157], ["N", 0.3333, 0.5, 0.1157], ["N", 0.5, 0.8333, 0.1157], ["N", 0.5, 0.3333, 0.1157], ["N", 0.6667, 0.6667, 0.1157], ["N", 0.8333, 1.0, 0.1157], ["N", 0.6667, 0.1667, 0.1157], ["N", 0.8333, 0.5, 0.1157], ["N", 0.0, 0.8333, 0.1157], ["N", 1.0, 0.3333, 0.1157], ["Ga", 0.1667, 0.6667, 0.1545], ["Ga", 0.3333, 1.0, 0.1545], ["Ga", 0.1667, 0.1667, 0.1545], ["Ga", 0.3333, 0.5, 0.1545], ["Ga", 0.5, 0.8333, 0.1545], ["Ga", 0.5, 0.3333, 0.1545], ["Ga", 0.6667, 0.6667, 0.1545], ["Ga", 0.8333, 1.0, 0.1545], ["Ga", 0.6667, 0.1667, 0.1545], ["Ga", 0.8333, 0.5, 0.1545], ["Ga", 0.0, 0.8333, 0.1545], ["Ga", 1.0, 0.3333, 0.1545], ["N", 0.0, 0.5, 0.1672], ["N", 0.1667, 0.8333, 0.1672], ["N", 0.0, 0.0, 0.1672], ["N", 0.1667, 0.3333, 0.1672], ["N", 0.3333, 0.6667, 0.1672], ["N", 0.3333, 0.1667, 0.1672], ["N", 0.5, 0.5, 0.1672], ["N", 0.6667, 0.8333, 0.1672], ["N", 0.5, 0.0, 0.1672], ["N", 0.6667, 0.3333, 0.1672], ["N", 0.8333, 0.6667, 0.1672], ["N", 0.8333, 0.1667, 0.1672], ["Ga", 0.0, 0.5, 0.2061], ["Ga", 0.1667, 0.8333, 0.2061], ["Ga", 0.0, 0.0, 0.2061], ["Ga", 0.1667, 0.3333, 0.2061], ["Ga", 0.3333, 0.6667, 0.2061], ["Ga", 0.3333, 0.1667, 0.2061], ["Ga", 0.5, 0.5, 0.2061], ["Ga", 0.6667, 0.8333, 0.2061], ["Ga", 0.5, 0.0, 0.2061], ["Ga", 0.6667, 0.3333, 0.2061], ["Ga", 0.8333, 0.6667, 0.2061], ["Ga", 0.8333, 0.1667, 0.2061], ["N", 0.1667, 0.6667, 0.2188], ["N", 0.3333, 1.0, 0.2188], ["N", 0.1667, 0.1667, 0.2188], ["N", 0.3333, 0.5, 0.2188], ["N", 0.5, 0.8333, 0.2188], ["N", 0.5, 0.3333, 0.2188], ["N", 0.6667, 0.6667, 0.2188], ["N", 0.8333, 1.0, 0.2188], ["N", 0.6667, 0.1667, 0.2188], ["N", 0.8333, 0.5, 0.2188], ["N", 0.0, 0.8333, 0.2188], ["N", 1.0, 0.3333, 0.2188], ["H", 0.3333, 1.0, 0.239], ["H", 0.1667, 0.1667, 0.239], ["H", 0.3333, 0.5, 0.239], ["H", 0.5, 0.8333, 0.239], ["H", 0.6667, 0.6667, 0.239], ["H", 0.6667, 0.1667, 0.239], ["H", 0.8333, 0.5, 0.239], ["H", 0.0, 0.8333, 0.239], ["H", 1.0, 0.3333, 0.239], ["Ba", 0.2372, 0.8609, 0.8364], ["O", 0.7192, 0.8647, 0.9658], ["Ba", 0.3544, 0.1144, 0.7384], ["O", 0.2274, 0.3524, 0.8408], ["O", 0.3059, 0.2814, 0.6407], ["O", 0.0161, 0.0358, 0.9652], ["Ba", 0.4345, 0.4421, 0.8712], ["O", 0.111, 0.9974, 0.6369], ["O", 0.9164, 0.021, 0.8086], ["O", 0.3635, 0.8742, 0.6388], ["O", 0.6305, 0.2046, 0.8988], ["O", 0.3252, 0.7063, 0.5934], ["O", 0.9721, 0.6298, 0.9146], ["O", 0.9942, 0.1376, 0.9145], ["O", 0.7995, 0.2369, 0.8485], ["Ba", 0.186, 0.4997, 0.6295], ["Ta", 0.7722, 0.26, 0.7497], ["O", 0.6727, 0.3245, 0.773], ["O", 0.6475, 0.3972, 0.8517], ["O", 0.1891, 0.3311, 0.5931], ["Ba", 0.9489, 0.4662, 0.6905], ["O", 0.7076, 0.9416, 0.9171], ["O", 0.0047, 0.8676, 0.7154], ["O", 0.6394, 0.2665, 0.9635], ["O", 0.8627, 0.7045, 0.594], ["Ba", 0.8535, 0.4468, 0.8094], ["O", 0.6502, 0.3157, 0.595], ["Ba", 0.8369, 0.347, 0.9331], ["O", 0.8971, 0.2187, 0.7257], ["O", 0.4188, 0.3908, 0.7176], ["Ba", 0.7938, 0.5136, 0.6279], ["O", 0.9457, 0.4242, 0.7615], ["Ta", 0.6399, 0.2327, 0.8626], ["O", 0.162, 0.1594, 0.7584], ["O", 0.914, 0.8427, 0.928], ["O", 0.6589, 0.2381, 0.72], ["Ba", 0.7207, 0.0751, 0.6852], ["Ba", 0.1884, 0.4006, 0.7406], ["Ba", 0.8623, 0.8046, 0.8354], ["O", 0.1056, 0.9962, 0.8556], ["O", 0.835, 0.1464, 0.9612], ["Ta", 0.4915, 0.8365, 0.6189], ["O", 0.6532, 0.9694, 0.6386], ["O", 0.7507, 0.2857, 0.6566], ["O", 0.6319, 0.8265, 0.5932], ["O", 0.3307, 0.8777, 0.9028], ["O", 0.9972, 0.551, 0.9632], ["O", 0.4008, 0.5754, 0.7689], ["Ba", 0.132, 0.7921, 0.6115], ["O", 0.2744, 0.1192, 0.5923], ["O", 0.5145, 0.0009, 0.5936], ["Ba", 0.5124, 0.0061, 0.9414], ["O", 0.9923, 0.4896, 0.5957], ["Ta", 0.8737, 0.0168, 0.9405], ["Ba", 0.177, 0.9965, 0.9047], ["O", 0.0236, 0.1994, 0.639], ["Ba", 0.225, 0.8301, 0.6841], ["Ba", 0.4484, 0.1392, 0.6283], ["O", 0.7951, 0.6282, 0.9648], ["Ba", 0.0093, 0.1816, 0.8647], ["Ba", 0.4463, 0.5906, 0.6845], ["Ba", 0.2229, 0.6321, 0.9242], ["Ba", 0.6642, 0.0032, 0.8145], ["Ba", 0.6109, 0.6765, 0.9336], ["O", 0.7302, 0.6429, 0.6705], ["Ba", 0.177, 0.1529, 0.8089], ["O", 0.1425, 0.8368, 0.9607], ["O", 0.3513, 0.097, 0.6884], ["Ba", 0.82, 0.8606, 0.6306], ["O", 0.9953, 0.7076, 0.8081], ["O", 0.9822, 0.0465, 0.5924], ["Ta", 0.8156, 0.7563, 0.7015], ["O", 0.423, 0.626, 0.8964], ["O", 0.3836, 0.7284, 0.9625], ["O", 0.4958, 0.0774, 0.8463], ["O", 0.2719, 0.8496, 0.7364], ["Ba", 0.0318, 0.7083, 0.7538], ["O", 0.4559, 0.6748, 0.6377], ["Ba", 0.5684, 0.3433, 0.6862], ["Ba", 0.8099, 0.1971, 0.6129], ["Ta", 0.312, 0.3053, 0.9492], ["Ba", 0.3752, 0.6045, 0.8158], ["Ba", 0.1273, 0.1213, 0.6829], ["Ba", 0.9062, 0.0166, 0.7528], ["O", 0.6102, 0.7642, 0.8368], ["O", 0.8519, 0.9285, 0.6828], ["O", 0.4705, 0.4586, 0.9636], ["Ta", 0.1517, 0.1686, 0.6178], ["O", 0.3177, 0.1548, 0.964], ["O", 0.1769, 0.3431, 0.9626], ["Ba", 0.4582, 0.8226, 0.7553], ["O", 0.205, 0.5331, 0.6955], ["O", 0.6767, 0.7541, 0.7241], ["O", 0.7056, 0.0821, 0.7658], ["O", 0.8123, 0.5918, 0.7195], ["Ba", 0.5363, 0.8637, 0.8788], ["O", 0.3927, 0.8333, 0.8036], ["Ba", 0.5882, 0.5158, 0.7529], ["O", 0.0367, 0.6364, 0.6515], ["O", 0.3203, 0.2895, 0.9131], ["Ta", 0.9632, 0.7155, 0.9451]]}, "structure_after_r2scan": {"lattice_angstrom": [[9.567, 5.524, 0.0], [-9.567, 5.524, 0.0], [0.0, 0.0, 50.414]], "sites_fractional": [["Ga", 0.9957, 0.497, 0.56], ["Ga", 0.168, 0.8366, 0.5481], ["Ga", 0.9999, 0.0063, 0.5584], ["Ga", 0.169, 0.3303, 0.558], ["Ga", 0.3346, 0.6736, 0.5584], ["Ga", 0.3252, 0.1616, 0.5581], ["Ga", 0.499, 0.5003, 0.5513], ["Ga", 0.66, 0.8298, 0.558], ["Ga", 0.505, 0.9987, 0.5581], ["Ga", 0.6668, 0.3339, 0.5598], ["Ga", 0.8377, 0.6691, 0.5594], ["Ga", 0.8335, 0.1644, 0.548], ["N", 0.1628, 0.6642, 0.5441], ["N", 0.3396, 0.0025, 0.5436], ["N", 0.1655, 0.1665, 0.5429], ["N", 0.3324, 0.504, 0.5446], ["N", 0.4988, 0.8329, 0.5431], ["N", 0.4963, 0.33, 0.5451], ["N", 0.6691, 0.6666, 0.5445], ["N", 0.8283, 0.9937, 0.5432], ["N", 0.6669, 0.1687, 0.5435], ["N", 0.8323, 0.5001, 0.5449], ["N", 0.0005, 0.8393, 0.5438], ["N", 0.0031, 0.334, 0.5442], ["Ga", 0.1661, 0.6638, 0.505], ["Ga", 0.3368, 0.0028, 0.5047], ["Ga", 0.1664, 0.1665, 0.5053], ["Ga", 0.332, 0.5008, 0.5053], ["Ga", 0.4999, 0.8334, 0.5054], ["Ga", 0.4997, 0.3315, 0.5055], ["Ga", 0.6687, 0.6681, 0.5053], ["Ga", 0.8326, 0.9966, 0.5045], ["Ga", 0.6643, 0.1671, 0.5048], ["Ga", 0.8332, 0.5, 0.5065], ["Ga", 0.9974, 0.8341, 0.5049], ["Ga", 0.0031, 0.3362, 0.505], ["N", 0.0, 0.5, 0.4923], ["N", 0.1667, 0.8333, 0.4923], ["N", 0.0, 0.0, 0.4923], ["N", 0.1667, 0.3333, 0.4923], ["N", 0.3333, 0.6667, 0.4923], ["N", 0.3333, 0.1667, 0.4923], ["N", 0.5, 0.5, 0.4923], ["N", 0.6667, 0.8333, 0.4923], ["N", 0.5, 0.0, 0.4923], ["N", 0.6667, 0.3333, 0.4923], ["N", 0.8333, 0.6667, 0.4923], ["N", 0.8333, 0.1667, 0.4923], ["Ga", 0.0, 0.5, 0.4535], ["Ga", 0.1667, 0.8333, 0.4535], ["Ga", 0.0, 0.0, 0.4535], ["Ga", 0.1667, 0.3333, 0.4535], ["Ga", 0.3333, 0.6667, 0.4535], ["Ga", 0.3333, 0.1667, 0.4535], ["Ga", 0.5, 0.5, 0.4535], ["Ga", 0.6667, 0.8333, 0.4535], ["Ga", 0.5, 0.0, 0.4535], ["Ga", 0.6667, 0.3333, 0.4535], ["Ga", 0.8333, 0.6667, 0.4535], ["Ga", 0.8333, 0.1667, 0.4535], ["N", 0.1667, 0.6667, 0.4408], ["N", 0.3333, 1.0, 0.4408], ["N", 0.1667, 0.1667, 0.4408], ["N", 0.3333, 0.5, 0.4408], ["N", 0.5, 0.8333, 0.4408], ["N", 0.5, 0.3333, 0.4408], ["N", 0.6667, 0.6667, 0.4408], ["N", 0.8333, 1.0, 0.4408], ["N", 0.6667, 0.1667, 0.4408], ["N", 0.8333, 0.5, 0.4408], ["N", 0.0, 0.8333, 0.4408], ["N", 1.0, 0.3333, 0.4408], ["Ga", 0.1667, 0.6667, 0.402], ["Ga", 0.3333, 1.0, 0.402], ["Ga", 0.1667, 0.1667, 0.402], ["Ga", 0.3333, 0.5, 0.402], ["Ga", 0.5, 0.8333, 0.402], ["Ga", 0.5, 0.3333, 0.402], ["Ga", 0.6667, 0.6667, 0.402], ["Ga", 0.8333, 1.0, 0.402], ["Ga", 0.6667, 0.1667, 0.402], ["Ga", 0.8333, 0.5, 0.402], ["Ga", 0.0, 0.8333, 0.402], ["Ga", 1.0, 0.3333, 0.402], ["N", 0.0, 0.5, 0.3893], ["N", 0.1667, 0.8333, 0.3893], ["N", 0.0, 0.0, 0.3893], ["N", 0.1667, 0.3333, 0.3893], ["N", 0.3333, 0.6667, 0.3893], ["N", 0.3333, 0.1667, 0.3893], ["N", 0.5, 0.5, 0.3893], ["N", 0.6667, 0.8333, 0.3893], ["N", 0.5, 0.0, 0.3893], ["N", 0.6667, 0.3333, 0.3893], ["N", 0.8333, 0.6667, 0.3893], ["N", 0.8333, 0.1667, 0.3893], ["Ga", 0.0, 0.5, 0.3505], ["Ga", 0.1667, 0.8333, 0.3505], ["Ga", 0.0, 0.0, 0.3505], ["Ga", 0.1667, 0.3333, 0.3505], ["Ga", 0.3333, 0.6667, 0.3505], ["Ga", 0.3333, 0.1667, 0.3505], ["Ga", 0.5, 0.5, 0.3505], ["Ga", 0.6667, 0.8333, 0.3505], ["Ga", 0.5, 0.0, 0.3505], ["Ga", 0.6667, 0.3333, 0.3505], ["Ga", 0.8333, 0.6667, 0.3505], ["Ga", 0.8333, 0.1667, 0.3505], ["N", 0.1667, 0.6667, 0.3378], ["N", 0.3333, 1.0, 0.3378], ["N", 0.1667, 0.1667, 0.3378], ["N", 0.3333, 0.5, 0.3378], ["N", 0.5, 0.8333, 0.3378], ["N", 0.5, 0.3333, 0.3378], ["N", 0.6667, 0.6667, 0.3378], ["N", 0.8333, 1.0, 0.3378], ["N", 0.6667, 0.1667, 0.3378], ["N", 0.8333, 0.5, 0.3378], ["N", 0.0, 0.8333, 0.3378], ["N", 1.0, 0.3333, 0.3378], ["H", 0.3333, 1.0, 0.3175], ["H", 0.1667, 0.1667, 0.3175], ["H", 0.3333, 0.5, 0.3175], ["H", 0.5, 0.8333, 0.3175], ["H", 0.6667, 0.6667, 0.3175], ["H", 0.6667, 0.1667, 0.3175], ["H", 0.8333, 0.5, 0.3175], ["H", 0.0, 0.8333, 0.3175], ["H", 1.0, 0.3333, 0.3175], ["Ga", 0.9998, 0.5079, 0.9982], ["Ga", 0.164, 0.8307, 0.9983], ["Ga", 0.0032, 0.004, 0.0002], ["Ga", 0.1637, 0.3358, 0.0001], ["Ga", 0.3411, 0.6746, 0.9971], ["Ga", 0.3336, 0.1649, 0.0018], ["Ga", 0.4947, 0.4934, 0.0002], ["Ga", 0.676, 0.838, 0.0002], ["Ga", 0.5027, 0.9994, 0.0092], ["Ga", 0.6655, 0.3273, 0.9968], ["Ga", 0.825, 0.6591, 0.0009], ["Ga", 0.8333, 0.1613, 0.9982], ["N", 0.1714, 0.67, 0.0118], ["N", 0.3311, 0.996, 0.0127], ["N", 0.1702, 0.1715, 0.0136], ["N", 0.3328, 0.5034, 0.012], ["N", 0.5068, 0.8342, 0.0138], ["N", 0.5021, 0.331, 0.0126], ["N", 0.6602, 0.6621, 0.0125], ["N", 0.8389, 0.0039, 0.014], ["N", 0.6711, 0.166, 0.0134], ["N", 0.8289, 0.4947, 0.0127], ["N", 0.9973, 0.831, 0.0119], ["N", 0.9964, 0.3357, 0.0108], ["Ga", 0.1673, 0.6667, 0.0505], ["Ga", 0.3302, 0.999, 0.0524], ["Ga", 0.1664, 0.1677, 0.0517], ["Ga", 0.3332, 0.5007, 0.0508], ["Ga", 0.5006, 0.8302, 0.0523], ["Ga", 0.5017, 0.3339, 0.0511], ["Ga", 0.6657, 0.6658, 0.0513], ["Ga", 0.8342, 0.0011, 0.0517], ["Ga", 0.6708, 0.1701, 0.052], ["Ga", 0.8329, 0.4988, 0.0509], ["Ga", 0.9993, 0.8331, 0.0509], ["Ga", 0.9992, 0.3339, 0.0504], ["N", 0.0, 0.5, 0.0642], ["N", 0.1667, 0.8333, 0.0642], ["N", 0.0, 0.0, 0.0642], ["N", 0.1667, 0.3333, 0.0642], ["N", 0.3333, 0.6667, 0.0642], ["N", 0.3333, 0.1667, 0.0642], ["N", 0.5, 0.5, 0.0642], ["N", 0.6667, 0.8333, 0.0642], ["N", 0.5, 0.0, 0.0642], ["N", 0.6667, 0.3333, 0.0642], ["N", 0.8333, 0.6667, 0.0642], ["N", 0.8333, 0.1667, 0.0642], ["Ga", 0.0, 0.5, 0.103], ["Ga", 0.1667, 0.8333, 0.103], ["Ga", 0.0, 0.0, 0.103], ["Ga", 0.1667, 0.3333, 0.103], ["Ga", 0.3333, 0.6667, 0.103], ["Ga", 0.3333, 0.1667, 0.103], ["Ga", 0.5, 0.5, 0.103], ["Ga", 0.6667, 0.8333, 0.103], ["Ga", 0.5, 0.0, 0.103], ["Ga", 0.6667, 0.3333, 0.103], ["Ga", 0.8333, 0.6667, 0.103], ["Ga", 0.8333, 0.1667, 0.103], ["N", 0.1667, 0.6667, 0.1157], ["N", 0.3333, 1.0, 0.1157], ["N", 0.1667, 0.1667, 0.1157], ["N", 0.3333, 0.5, 0.1157], ["N", 0.5, 0.8333, 0.1157], ["N", 0.5, 0.3333, 0.1157], ["N", 0.6667, 0.6667, 0.1157], ["N", 0.8333, 1.0, 0.1157], ["N", 0.6667, 0.1667, 0.1157], ["N", 0.8333, 0.5, 0.1157], ["N", 0.0, 0.8333, 0.1157], ["N", 1.0, 0.3333, 0.1157], ["Ga", 0.1667, 0.6667, 0.1545], ["Ga", 0.3333, 1.0, 0.1545], ["Ga", 0.1667, 0.1667, 0.1545], ["Ga", 0.3333, 0.5, 0.1545], ["Ga", 0.5, 0.8333, 0.1545], ["Ga", 0.5, 0.3333, 0.1545], ["Ga", 0.6667, 0.6667, 0.1545], ["Ga", 0.8333, 1.0, 0.1545], ["Ga", 0.6667, 0.1667, 0.1545], ["Ga", 0.8333, 0.5, 0.1545], ["Ga", 0.0, 0.8333, 0.1545], ["Ga", 1.0, 0.3333, 0.1545], ["N", 0.0, 0.5, 0.1672], ["N", 0.1667, 0.8333, 0.1672], ["N", 0.0, 0.0, 0.1672], ["N", 0.1667, 0.3333, 0.1672], ["N", 0.3333, 0.6667, 0.1672], ["N", 0.3333, 0.1667, 0.1672], ["N", 0.5, 0.5, 0.1672], ["N", 0.6667, 0.8333, 0.1672], ["N", 0.5, 0.0, 0.1672], ["N", 0.6667, 0.3333, 0.1672], ["N", 0.8333, 0.6667, 0.1672], ["N", 0.8333, 0.1667, 0.1672], ["Ga", 0.0, 0.5, 0.2061], ["Ga", 0.1667, 0.8333, 0.2061], ["Ga", 0.0, 0.0, 0.2061], ["Ga", 0.1667, 0.3333, 0.2061], ["Ga", 0.3333, 0.6667, 0.2061], ["Ga", 0.3333, 0.1667, 0.2061], ["Ga", 0.5, 0.5, 0.2061], ["Ga", 0.6667, 0.8333, 0.2061], ["Ga", 0.5, 0.0, 0.2061], ["Ga", 0.6667, 0.3333, 0.2061], ["Ga", 0.8333, 0.6667, 0.2061], ["Ga", 0.8333, 0.1667, 0.2061], ["N", 0.1667, 0.6667, 0.2188], ["N", 0.3333, 1.0, 0.2188], ["N", 0.1667, 0.1667, 0.2188], ["N", 0.3333, 0.5, 0.2188], ["N", 0.5, 0.8333, 0.2188], ["N", 0.5, 0.3333, 0.2188], ["N", 0.6667, 0.6667, 0.2188], ["N", 0.8333, 1.0, 0.2188], ["N", 0.6667, 0.1667, 0.2188], ["N", 0.8333, 0.5, 0.2188], ["N", 0.0, 0.8333, 0.2188], ["N", 1.0, 0.3333, 0.2188], ["H", 0.3333, 1.0, 0.239], ["H", 0.1667, 0.1667, 0.239], ["H", 0.3333, 0.5, 0.239], ["H", 0.5, 0.8333, 0.239], ["H", 0.6667, 0.6667, 0.239], ["H", 0.6667, 0.1667, 0.239], ["H", 0.8333, 0.5, 0.239], ["H", 0.0, 0.8333, 0.239], ["H", 1.0, 0.3333, 0.239], ["Ba", 0.2467, 0.8531, 0.8296], ["O", 0.7209, 0.86, 0.9657], ["Ba", 0.3839, 0.1102, 0.7385], ["O", 0.23, 0.3478, 0.8424], ["O", 0.313, 0.2749, 0.6403], ["O", 0.0221, 0.0453, 0.9653], ["Ba", 0.4339, 0.4235, 0.8729], ["O", 0.1167, 0.9903, 0.6361], ["O", 0.9267, 0.0153, 0.8062], ["O", 0.3742, 0.8752, 0.6377], ["O", 0.6385, 0.1953, 0.8982], ["O", 0.3311, 0.7043, 0.5935], ["O", 0.9872, 0.6383, 0.9139], ["O", 0.9828, 0.155, 0.9161], ["O", 0.8076, 0.2303, 0.8479], ["Ba", 0.1946, 0.494, 0.6297], ["Ta", 0.7941, 0.2457, 0.749], ["O", 0.6863, 0.2968, 0.7731], ["O", 0.6434, 0.3797, 0.851], ["O", 0.1967, 0.3262, 0.593], ["Ba", 0.9702, 0.46, 0.6915], ["O", 0.7116, 0.9305, 0.9167], ["O", 0.0311, 0.8472, 0.711], ["O", 0.6511, 0.2737, 0.9629], ["O", 0.8711, 0.6991, 0.5941], ["Ba", 0.8663, 0.4361, 0.8085], ["O", 0.6577, 0.3156, 0.5949], ["Ba", 0.8472, 0.3414, 0.9321], ["O", 0.9249, 0.212, 0.7254], ["O", 0.4392, 0.3867, 0.7168], ["Ba", 0.8128, 0.5074, 0.6283], ["O", 0.9629, 0.4106, 0.7621], ["Ta", 0.6448, 0.2202, 0.8619], ["O", 0.183, 0.1437, 0.7579], ["O", 0.9261, 0.849, 0.9287], ["O", 0.6904, 0.2379, 0.7189], ["Ba", 0.7466, 0.0736, 0.6847], ["Ba", 0.21, 0.3869, 0.7411], ["Ba", 0.8766, 0.8024, 0.8329], ["O", 0.1171, 0.9891, 0.8538], ["O", 0.8239, 0.1358, 0.9615], ["Ta", 0.5, 0.8324, 0.6191], ["O", 0.6636, 0.9634, 0.6383], ["O", 0.7753, 0.2836, 0.6561], ["O", 0.6328, 0.8116, 0.5931], ["O", 0.3443, 0.869, 0.905], ["O", 0.0007, 0.5514, 0.963], ["O", 0.4252, 0.5571, 0.77], ["Ba", 0.1418, 0.7871, 0.6121], ["O", 0.2786, 0.1126, 0.5923], ["O", 0.5304, 0.0005, 0.5933], ["Ba", 0.5258, 0.0005, 0.942], ["O", 0.0001, 0.4845, 0.5953], ["Ta", 0.8753, 0.0137, 0.9403], ["Ba", 0.1935, 0.9787, 0.9021], ["O", 0.0313, 0.1941, 0.6395], ["Ba", 0.25, 0.8194, 0.685], ["Ba", 0.4577, 0.1373, 0.6285], ["O", 0.8024, 0.631, 0.9645], ["Ba", 0.0127, 0.1697, 0.8657], ["Ba", 0.4653, 0.5879, 0.6856], ["Ba", 0.2313, 0.6224, 0.9248], ["Ba", 0.6778, 0.0004, 0.8126], ["Ba", 0.6208, 0.6693, 0.933], ["O", 0.7452, 0.6337, 0.6695], ["Ba", 0.1851, 0.1539, 0.8088], ["O", 0.1473, 0.838, 0.9614], ["O", 0.3765, 0.0919, 0.6873], ["Ba", 0.8276, 0.8527, 0.6306], ["O", 0.0074, 0.7, 0.8043], ["O", 0.9843, 0.0442, 0.5925], ["Ta", 0.8366, 0.7436, 0.7003], ["O", 0.4301, 0.6136, 0.8972], ["O", 0.3867, 0.7278, 0.9631], ["O", 0.5022, 0.0598, 0.8465], ["O", 0.3009, 0.851, 0.737], ["Ba", 0.0562, 0.6975, 0.7523], ["O", 0.4608, 0.6724, 0.6387], ["Ba", 0.5904, 0.338, 0.6858], ["Ba", 0.8208, 0.1929, 0.6127], ["Ta", 0.3019, 0.2948, 0.9491], ["Ba", 0.4014, 0.5957, 0.8165], ["Ba", 0.1464, 0.1042, 0.6833], ["Ba", 0.9227, 0.0009, 0.7517], ["O", 0.633, 0.7733, 0.8373], ["O", 0.8664, 0.9173, 0.6833], ["O", 0.4633, 0.4511, 0.9628], ["Ta", 0.1576, 0.1628, 0.6183], ["O", 0.3189, 0.1534, 0.965], ["O", 0.1754, 0.3454, 0.9628], ["Ba", 0.4776, 0.8019, 0.754], ["O", 0.233, 0.549, 0.6994], ["O", 0.7046, 0.7435, 0.7248], ["O", 0.7209, 0.061, 0.7626], ["O", 0.829, 0.5767, 0.718], ["Ba", 0.5413, 0.854, 0.8781], ["O", 0.4074, 0.8152, 0.802], ["Ba", 0.6123, 0.5034, 0.7523], ["O", 0.0594, 0.6282, 0.6514], ["O", 0.3085, 0.2686, 0.9133], ["Ta", 0.9724, 0.7155, 0.945]]}, "definitions": "The barrier for holes is the channel's valence edge less the insulator's, and that for electrons is the insulator's conduction edge less the channel's. By our own rule, the glass's valence edge passes over one filled level for every 20 anions, which in oxides usually puts it 0.2 to 0.7 eV under the highest, and with nitrogen can put it further. Its conduction edge passes over up to as many empty levels that are spread over fewer than ten atoms.", "run_times": ["r²SCAN and HSE06 on the channel's crystal (4 atoms): 11 s on 16 vCPUs (Intel Xeon).", "melt, quench and vibrations of the glass with PET-MAD, 6 runs (92 atoms): 702 to 2,496 s each on 4 vCPUs (AMD EPYC, Intel Xeon).", "r²SCAN relaxation of the glass in the DFT code, 6 runs (92 atoms): 382 to 1,704 s each on 16 vCPUs (Intel Xeon).", "levels of the glass in the DFT code, once with HSE06 and twice with dielectric-dependent PBE0, 6 runs (92 atoms): 445 to 846 s each on 16 vCPUs (Intel Xeon).", "melt and quench of the insulator on the channel with PET-MAD, 10 runs (269 atoms): 877 to 1,383 s each on 16 vCPUs (AMD EPYC, Intel Xeon).", "r²SCAN relaxation of the stack in the DFT code, 10 runs (359 atoms): 505 to 1,134 s each on 16 vCPUs (Intel Xeon)."]}